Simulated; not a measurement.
{"formula": "Ni5Pd2", "space_group": "Ibam", "property": "relaxed structure and formation energy", "method": {"name": "r²SCAN", "program": "dft", "known_error": "On magnetic metals in our tests, it missed measured formation enthalpies by 0.08 eV per atom and volumes by 2% on average. Its competing phases and elements may have used any of our builds. Put on one zero, their energies agreed within 0.13 meV per atom in nine of ten, but about one magnetic run in fifty ended in another state."}, "notes": ["A learned potential took the relaxation's first steps, and DFT finished it. No distortion of lower symmetry was looked for, except any that an order of spins or orbitals brings, so the crystal may be unstable against one.", "The hull is built from a list of measured and predicted phases of these elements, in the same method. Most of those were relaxed by a learned potential and then loosely by DFT, which in a few left the potential's cell as it was.", "In our tests the cohesive energies of 22 transition metals missed by 0.4 eV per atom on average, and a compound carries its elements' errors in proportion.", "The states at the Fermi level are averaged over about 0.1 eV.", "A label such as Ni1 counts that element's sites, in the structure's order.", "The formation energy is relative to ferromagnetic fcc Ni and fcc Pd (ferromagnetic in r²SCAN, unlike the real metal; the moments lower that metal by about 10 meV per Pd atom).", "Our list of phases has no other structure of this formula, so none was compared.", "r²SCAN can give a metal moments that are too large, or that the real one lacks, and can choose the wrong order."], "values": {"formation_energy_eV_per_atom": 0.105, "energy_above_hull_meV_per_atom": 113, "cohesive_energy_eV_per_atom": 4.39, "band_gap_eV": 0.0, "states_at_fermi_level_per_eV_per_atom": 1.08, "unenhanced_sommerfeld_coefficient_mJ_per_K2_per_mol_of_atoms": 2.55, "density_g_per_cm3": 9.87, "volume_Å3_per_atom": 12.17, "magnetic_order": "ferromagnetic", "kind_of_order_is_decided_in_this_method": true, "net_moment_μB_per_formula_unit": 4.53, "dimensions_of_bonding": 3, "is_polar": false, "nearest_neighbours_Å": {"Ni–Ni": 2.35, "Ni–Pd": 2.53}, "neighbours": {"Ni1": "8 Ni (2 at 2.41, 2 at 2.52 and 4 at 2.57 Å) and 4 Pd at 2.59 Å [cuboctahedron]", "Ni2": "7 Ni at 2.35 to 2.52 Å and 4 Pd (2 at 2.54 and 2 at 2.69 Å)", "Ni3": "6 Ni (2 at 2.35, 2 at 2.45 and 2 at 2.57 Å) and 5 Pd (4 at 2.53 to 2.59 and 1 at 2.92 Å)", "Pd": "11 Ni at 2.53 to 2.92 Å and 1 Pd at 3.18 Å"}, "lowest_mixture_of_other_formulas": [{"formula": "Ni", "share_of_atoms": 0.619}, {"formula": "NiPd3", "space_group": "P4/mmm", "share_of_atoms": 0.381, "formation_energy_eV_per_atom": -0.023, "structure_is_by_analogy": true}], "energy_above_that_mixture_meV_per_atom": 113}, "structure": {"cell": {"a": 6.273, "b": 10.77, "c": 5.045}, "sites": [["Ni", "4a", 0, 0, 0.25], ["Ni", "8g", 0, 0.2236, 0.25], ["Ni", "8j", 0.2255, 0.3678, 0], ["Pd", "8j", 0.1838, 0.6015, 0]], "relaxed_in": "r²SCAN", "before_relaxation": {"source": "a calculated one from the Alexandria database", "space_group": "Ibam", "cell": {"a": 6.321, "b": 10.923, "c": 5.092}, "sites": [["Ni", "4a", 0, 0, 0.25], ["Ni", "8g", 0, 0.2239, 0.25], ["Ni", "8j", 0.2256, 0.3672, 0], ["Pd", "8j", 0.1805, 0.5987, 0]]}}, "run_times": {"relaxation_and_ground_state": ["The learned potential PET-OMat, first guess at the structure, which DFT may not use (14 atoms): 7 s on 4 vCPUs (Intel Xeon).", "r²SCAN single point (14 atoms, 72 k-points, spin-polarised): 45 s on 4 vCPUs (Intel Xeon Platinum 8488C).", "r²SCAN single point (14 atoms, 576 k-points, spin-polarised): 37 s on 16 vCPUs (AMD EPYC).", "r²SCAN relaxation (14 atoms, 240 k-points, spin-polarised, 6 steps): 33 s on 16 vCPUs (AMD EPYC).", "r²SCAN single point, 19 runs (light settings): from 15 s (14 atoms, 256 k-points) to 21 min (56 atoms, 64 k-points, spin-polarised) on 4 vCPUs, summing to 61 min.", "r²SCAN single point (28 atoms, 252 k-points, spin-polarised): 69 s on 16 vCPUs (Intel Xeon).", "r²SCAN single point, with its SCF unconverged (14 atoms, 256 k-points, spin-polarised, light settings): 22 min on 4 vCPUs (Intel Xeon 6975P-C).", "r²SCAN single point (14 atoms, 256 k-points, spin-polarised, light settings): 9.3 min on 16 vCPUs (Intel Xeon).", "r²SCAN relaxation, 2 runs (spin-polarised): 27 s (28 atoms, 120 k-points, 5 steps) and 56 s (14 atoms, 240 k-points, 6 steps) on 16 vCPUs.", "r²SCAN single point with band energies (14 atoms, 576 k-points, bands at 207 k-points, spin-polarised): 5.8 min on 4 vCPUs (Intel Xeon Platinum 8259CL).", "Together these used 9.5 vCPU-hours."]}}